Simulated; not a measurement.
{"formula": "TaIr3In2", "space_group": "P4/mmm", "property": "electric field gradients and quadrupole couplings", "method": {"name": "r²SCAN", "program": "dft", "known_error": "These runs use's own PAW data, which differ from the ground state's."}, "notes": ["The gradients are for atoms at rest. Vzz is the tensor's principal value of largest size. A coupling is the size of eQVzz/h, for the isotope's tabulated quadrupole moment Q (Stone, IAEA, INDC(NDS)-0833, 2021). A site's number counts its element's sites in the structure's order.", "Spin–orbit coupling is left out, which can move the gradients at and beside Ta, Ir and In. In our tests it moved some heavy elements' by next to nothing, and Bi's in Bi₂Se₃ by over half."], "caution": "Some of these results are doubtful; see the notes after them.", "structure": {"cell": {"a": 2.986, "c": 11.119}, "sites": [["Ta", "1a", 0, 0, 0], ["Ir", "1d", 0.5, 0.5, 0.5], ["Ir", "2h", 0.5, 0.5, 0.1581], ["In", "2g", 0, 0, 0.3351]], "relaxed_in": "r²SCAN", "starting_structure": "a guess, made by putting other elements into a known structure and scaling its cell"}, "values": {"sites": {"Ta": {"Vzz_1e21_V_per_m2": 3.17, "asymmetry": 0.0, "isotope": "181Ta", "quadrupole_coupling_size_MHz": 243, "highest_NQR_line_MHz": 52.0}, "Ir1": {"Vzz_1e21_V_per_m2": 15.8, "asymmetry": 0.0, "Vzz_axis": "along c", "isotope": "191Ir", "quadrupole_coupling_size_MHz": 313, "highest_NQR_line_MHz": 156}, "Ir2": {"Vzz_1e21_V_per_m2": 7.22, "asymmetry": 0.0, "Vzz_axis": "along c", "isotope": "191Ir", "quadrupole_coupling_size_MHz": 142, "highest_NQR_line_MHz": 71.2}, "In": {"Vzz_1e21_V_per_m2": -4.18, "asymmetry": 0.0, "isotope": "115In", "quadrupole_coupling_size_MHz": 78.1, "highest_NQR_line_MHz": 13.0}}}, "ground_state": {"method": "r²SCAN", "program": "dft", "energy_above_hull_meV_per_atom": 173, "magnetic_order": "none"}, "notes_on_the_results": {"notes": ["By Löwdin's projections in the DFT code, Ir1's d orbitals hold 8.25 electrons, and dxy + dx²−y² − (dxz + dyz)/2 − dz² is −0.07, with z along the axis of Vzz; Ir2's d orbitals hold 8.05 electrons, and dxy + dx²−y² − (dxz + dyz)/2 − dz² is −0.11, with z along the axis of Vzz. These counts move charge from anions to cations, so they compare only between sites with like neighbours, and to about 0.03 electron. A positive imbalance makes Vzz more positive, but uneven p orbitals, which aren't counted, often outweigh it.", "The gradient at Ir1 and Ir2 is less sure than the known error says.", "At Ta and In, a coarser mesh of k-points may change the gradient by up to a quarter, or by 0.04 × 10²¹ V/m² where it is small."]}, "run_times": {"this_property": ["r²SCAN single point with electric field gradients (6 atoms, 3,920 k-points): 1.7 min on 4 vCPUs (Intel Xeon).", "r²SCAN single point with electric field gradients on a coarser k-mesh as a check (6 atoms, 1,800 k-points): 17 s on 4 vCPUs (Intel Xeon).", "r²SCAN single point (6 atoms, 864 k-points): 11 s on 4 vCPUs (AMD EPYC).", "Together these used 8.7 vCPU-minutes."]}}